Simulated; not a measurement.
{"formula": "Si2BP", "space_group": "I-42d", "property": "dielectric response", "method": {"name": "r²SCAN perturbation theory, at 0 K", "program": "dft", "known_error": "In our tests against measurements, in r²SCAN, electronic permittivities of main-group and closed-shell compounds were typically 4% too high (65 crystals), and static ones under 20 were 4% off (85, mostly measured at room temperature)."}, "notes": ["In our tests on crystals that have gaps under 1.5 eV and no Pb or Bi, the electronic permittivity was up to 40% off.", "The indices and the reflectance, at normal incidence, hold well below the gap and above the vibrations, and the polarisability is by Clausius and Mossotti's relation. A single permittivity is a mean over directions, and the single index and the reflectance follow from the mean electronic permittivity. The principal indices are listed lowest first, and the birefringence is their spread.", "Tensors have x along a and y in the plane of a and b, and a Born tensor is that of the atom at its site's listed position, with a row for each direction of the field.", "The listed frequencies are harmonic, at Γ and transverse, with each degenerate set given once. Stability away from Γ wasn't calculated.", "The static permittivity is for a cell that keeps its shape, so it leaves out any part from a piezoelectric strain."], "caution": "Some of these results are doubtful; see the notes after them.", "structure": {"cell": {"a": 4.966, "c": 9.861}, "sites": [["Si", "8d", 0.2011, 0.25, 0.125], ["B", "4a", 0, 0, 0], ["P", "4b", 0, 0, 0.5]], "relaxed_in": "r²SCAN", "starting_structure": "a calculated one from the Alexandria database"}, "values": {"static_permittivity": 11.8, "electronic_permittivity": 10.3, "ionic_permittivity": 1.49, "refractive_index": 3.21, "principal_refractive_indices": [3.162, 3.238, 3.238], "birefringence": 0.076, "reflectance_below_the_gap": 0.276, "electronic_polarisability_Å3_per_formula_unit": 11.0, "static_permittivity_tensor": [[12.1, 0, 0], [0, 12.1, 0], [0, 0, 11.2]], "electronic_permittivity_tensor": [[10.5, 0, 0], [0, 10.5, 0], [0, 0, 10.0]], "born_charges_e": [{"site": "Si", "mean": 1.85, "tensor": [[2.03, 0, 0], [0, 1.79, -0.13], [0, -0.14, 1.72]]}, {"site": "B", "mean": -2.22, "tensor": [[-2.26, 0.02, 0], [-0.02, -2.26, 0], [0, 0, -2.15]]}, {"site": "P", "mean": -1.47, "tensor": [[-1.56, -0.01, 0], [0.01, -1.56, 0], [0, 0, -1.3]]}], "infrared_active_frequencies_cm-1": [217, 294, 312, 431, 463, 471, 653, 733, 764], "permittivity_that_each_adds": [0.0, 0.05, 0.0, 0.06, 0.14, 0.22, 0.24, 0.5, 0.27], "other_optical_frequencies_cm-1": [290, 399, 407, 449, 489, 712], "highest_polar_longitudinal_frequency_cm-1": 795}, "ground_state": {"method": "r²SCAN", "program": "dft", "energy_above_hull_meV_per_atom": 38, "magnetic_order": "none"}, "notes_on_the_results": {"notes": ["The k-mesh may be coarse for the vibrations. It wasn't refined further, since a small error in their forces would change the static permittivity by under 4%.", "The least direct gap is only 0.55 eV in r²SCAN, whose gaps are usually too narrow, so the electronic permittivity and the figures that follow from it may be too large. In our tests r²SCAN's ε∞ was 7% above measurement in GaAs, but 29% in Cu₂O, whose band edge has d states.", "Of the 1.49 that the ions add to the mean permittivity, 0.50 comes from the vibration at 733 cm⁻¹ (kinetic energy 79% B and 21% Si), 0.27 from that at 764 cm⁻¹ (76% B and 24% Si) and 0.24 from that at 653 cm⁻¹ (85% B and 13% Si). The lowest vibration that adds 0.1 or more is at 463 cm⁻¹ (57% Si and 43% P), and adds 0.14. The polar vibrations' mean frequency, weighted by what each adds and taken over inverse squares, is 604 cm⁻¹. That leaves out those under 431 cm⁻¹, which together add only 0.06.", "The lowest optical vibration's kinetic energy is 59% Si and 38% P, and the highest one's 76% B and 24% Si.", "The remaining notes are on the crystal's structure and ground state.", "At its size, the gap in r²SCAN is typically 20 to 40% too narrow, by our tests, and can be under half the real one."]}, "run_times": {"this_property": ["r²SCAN DFPT Γ-point phonons, permittivity and Born charges with their ground state (8 atoms, 400 k-points, further k-points of its own for the field's response): 25 s on 16 vCPUs (AMD EPYC)."]}}